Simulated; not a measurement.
{"material": "amorphous Al₀.₆Ta₀.₄O₁.₁₆N₀.₅ on Si", "family": "amorphous insulators on silicon, germanium and other cubic channels", "design": {"channel": "Si", "host": "Al", "guest": "Ta", "share": 0.4, "nitrogen": 0.3}, "what": "band alignment of amorphous Al₀.₆Ta₀.₄O₁.₁₆N₀.₅ and Si(001), as the mean of 10 stacks", "method": "A stack is periodic, with two abrupt interfaces on Si(001), and has no native oxide, interlayer, hydrogen or fixed charge. The insulator has just enough extra anions to take the electrons of the faces' cut bonds. The insulator was melted and quenched between the faces by the learned potential PET-MAD, with every mass set to 25 u, under restraints that keep the channel whole, its back bonds free of anions, the anions apart and the film unpolarised. Then r²SCAN relaxed it for up to about eight steps at one k-point, with the channel's inner planes held, and lined up the two sides by the potentials at their atoms. The insulator's edges are medians over 6 cells of the glass alone, which PET-MAD quenched and r²SCAN relaxed. They are from PBE0 with 1/ε∞ of exact exchange, in one snapshot of PET-MAD's zero-point and 300 K vibrations. The channel's edges are HSE06's at r²SCAN's lattice, with the valence edge raised as spin–orbit coupling raises r²SCAN's. The code is our DFT code, but for the channel's lattice and spin–orbit shift and the glass's ε∞, which are VASP's. The optical permittivity is from r²SCAN in VASP.", "check_against_measurements": {"summary": "This method failed its check, against internal photoemission from one group on 12 channels and photoemission from seven groups on silicon. Between channels, a change in the insulator's conduction edge over the channel's valence edge was 0.68 eV off (root mean square), where 0.5 was allowed and predicting no change gives 0.70. A change of insulator was 0.69 eV off for electrons, against 0.64, and 0.87 for holes, against 0.92. Without silica, both were about twice as far off as predicting no change. Against internal photoemission, the conduction edges of insulators other than silica lay 0.5 eV too low on silicon, on average, and 0.5 eV too high on germanium. Barriers for holes were 0.7 eV too high on average, and Al₂O₃'s and HfO₂'s on silicon 0.9 to 2.3 eV too high. Nine of the alloy channels weren't compared, SiGe among them. The channel's gap, which the barrier for electrons subtracts, is unchecked, as are the density, the permittivity and the bonds.", "properties": {}}, "caveats": ["The potential feels no long-range field, and it sets where the ions near the interface end up, and so the interface's dipole. Melting eight pairs again in r²SCAN moved their mean barriers by up to 0.7 eV, and the standard errors leave that out.", "A stack has a gap if r²SCAN gives it over 0.3 eV at its one k-point. The others are averaged in, and the mean is unsound if they are the majority.", "By our own rule, a cell is partly crystallised if its cations' strongest Bragg peak is over half a perfect crystal's. Glassy ones have 0.15 to 0.4 of it, and some lie between.", "The hybrid's gaps of these glasses can miss those of real films by about 2 eV either way. Silica's is 9.9 eV against a measured 8.9 (Afanas'ev and Stesmans, 2000)."], "why_null": "On silicon, melts by this potential put the conduction edges of Al₂O₃, AlN and ZrO₂ 0.9 to 1.7 eV below those from internal photoemission, so such melts' barriers are left null where the cations are mostly Al or mostly Zr.", "against_photoemission": "This very pair wasn't compared. In the check's Al₂O₃ on Si, the insulator's conduction edge over the channel's valence edge is 1.37 eV below the median of 4 series of measurements (whose values span 0.6 eV), and the barrier for holes is 1.87 eV above the median of 6 series of measurements (whose values span 1.0 eV). Nitrogen moves the valence edge, and this design may miss by another amount.", "percent_of_stacks_with_a_gap": 60.0, "channel_gap_ev": 1.117, "values": {"electron_barrier_ev": null, "hole_barrier_ev": null, "insulator_gap_ev": 4.583, "density_g_cm3": 5.444, "optical_permittivity": 3.907}, "standard_errors_of_sampling": {"electron_barrier_ev": null, "hole_barrier_ev": null, "insulator_gap_ev": 0.136, "density_g_cm3": 0.063, "optical_permittivity": 0.058}, "standard_deviation_between_stacks_ev": 0.443, "with_the_glass_edges_from": {"r2scan": {"electron_barrier_ev": null, "hole_barrier_ev": null}, "hse06": {"electron_barrier_ev": null, "hole_barrier_ev": null}, "dielectric_dependent_pbe0_at_rest": {"electron_barrier_ev": null, "hole_barrier_ev": null}}, "partly_crystallised_but_counted_with_the_rest": {"stacks": "0 of 10", "cells_of_the_glass": "0 of 6"}, "definitions": "The barrier for holes is the channel's valence edge less the insulator's, and that for electrons is the insulator's conduction edge less the channel's. By our own rule, the glass's valence edge passes over one filled level for every 20 anions, which in oxides usually puts it 0.2 to 0.7 eV under the highest, and with nitrogen can put it further. Its conduction edge passes over up to as many empty levels that are spread over fewer than ten atoms.", "run_times": ["r²SCAN and HSE06 on the channel's crystal in our DFT code (8 atoms): 26 s on 16 vCPUs (Intel Xeon).", "melt, quench and vibrations of the glass with PET-MAD, 6 runs (114 atoms): 4,423 to 4,719 s each on 4 vCPUs (AMD EPYC).", "r²SCAN relaxation of the glass in our DFT code, 6 runs (114 atoms): 211 to 469 s each on 16 vCPUs (AMD EPYC, Intel Xeon).", "levels of the glass in our DFT code, once with HSE06 and twice with dielectric-dependent PBE0, 6 runs (114 atoms): 229 to 441 s each on 16 vCPUs (AMD EPYC, Intel Xeon).", "melt and quench of the insulator on the channel with PET-MAD, 10 runs (229 atoms): 650 to 1,356 s each on 16 vCPUs (AMD EPYC, Intel Xeon).", "r²SCAN relaxation of the stack in our DFT code, 10 runs (229 atoms): 103 to 203 s each on 16 vCPUs (AMD EPYC, Intel Xeon)."]}